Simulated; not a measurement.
{"formula": "CaCoP", "space_group": "C2/m", "property": "plasma frequency and Fermi velocity", "method": {"name": "r²SCAN", "program": "The DFT code and BoltzTraP2 26.3.1", "known_error": "In our tests on 28 metals, its plasma frequencies missed the measured ones by 13% in the median and were mostly too high, most of all in the magnets Fe and FeSn, at 1.7 and 2.6 times the measured."}, "notes": ["BoltzTraP2 interpolated the bands from 516 irreducible k-points. The sums over the Fermi surface are at 300 K, without spin–orbit coupling. The plasma frequency is Drude's, unscreened. All electrons are taken to have one mean free path λ, which isn't calculated. Correlations that make electrons heavier are left out.", "The remaining notes are on the crystal's structure and ground state.", "r²SCAN puts the magnetic metals Cr, Fe and Co too low in energy beside many of their compounds, so one that has been made can seem unstable, most of all where that element is among its competing phases."], "caution": "The crystal's structure or ground state is in some doubt; see the notes after the results.", "structure": {"cell": {"a": 10.537, "b": 3.893, "c": 5.571, "beta": 105.87}, "sites": [["Ca", "4i", 0.1076, 0, 0.3068], ["Co", "4i", 0.2055, 0, 0.8635], ["P", "4i", 0.3756, 0, 0.2027]], "relaxed_in": "r²SCAN", "starting_structure": "a calculated one from the Alexandria database"}, "values": {"plasma_frequency_eV": 1.95, "rms_fermi_velocity_1e5_m_per_s": 2.51, "resistivity_times_mean_free_path_1e-16_ohm_m2": 34.5, "lowest_plasma_frequency_eV": 1.3, "highest_plasma_frequency_eV": 2.44, "resistivity_times_mean_free_path_along_best_axis_1e-16_ohm_m2": 24.3, "resistivity_times_mean_free_path_along_worst_axis_1e-16_ohm_m2": 64.0}, "ground_state": {"method": "r²SCAN", "program": "dft", "energy_above_hull_meV_per_atom": 144, "magnetic_order": "none"}, "notes_on_the_results": {"notes": ["The plasma frequency is 2.44 eV along b, 1.94 at 16° from the normal to the ab plane and 1.30 at 16° from a, with a root mean square of 1.95. On their own k-mesh, these sums have 0.43 states per eV and atom at the Fermi level.", "The resistivity times λ is 24.3 × 10⁻¹⁶ Ω m² along b, 33.2 at 16° from the normal to the ab plane and 64.0 at 16° from a, with a harmonic mean of 34.5.", "The remaining notes are on the crystal's structure and ground state.", "Another structure of this formula, one from Alexandria in space group P4/nmm, lies 56 meV per atom below the crystal."]}, "run_times": {"this_property": ["r²SCAN single point with band energies (6 atoms, 420 k-points, bands at 186 k-points): 28 s on 4 vCPUs (Intel Xeon).", "r²SCAN single point with band energies, 2 runs (6 atoms, 420 k-points): 4 s (bands at 320 k-points) and 12 s (bands at 516 k-points) on 16 vCPUs.", "BoltzTraP2, band interpolation and Boltzmann transport, 2 runs (6 atoms, 4 bands): 4 s (186 irreducible k-points) and 4 s (516 irreducible k-points) on 4 vCPUs (AMD EPYC).", "Together these used 6.7 vCPU-minutes."]}}